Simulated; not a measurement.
{"series": "surface segregation, as the dopant changes (its sublattice: cation sites; crystal: AlN; face: (000-1); cover: H; with one top atom in four uncovered)", "what_changes": "the dopant", "about": "These values are gathered from the members' own records, and the series may have further members that aren't given here. A pair of members is compared in the methods that have both. The methods disagree on it if two put it in opposite orders, each by more than any stated margin, and it's otherwise too close to tell if one is within that margin. Signs are counted likewise. A percentage is null where the mean size is within the margin. Agreement between methods doesn't show that they're right.", "quantities": [{"quantity": "the segregation energy from a deep layer to the lowest site in the outermost layer of the atoms that it replaces, with any cover left in place, in eV", "methods_and_checks": ["Plane-wave PAW DFT on slabs in VASP 6.6.1, with no zero-point terms. The structures were relaxed with r²SCAN+rVV10, and any other method is a single point on those. This sort of step missed our check against measurements. Against 6 measured segregation enthalpies on Si(001) and Ge(001), r²SCAN+rVV10 was off by 0.29 eV on average (53% of their mean size), and too low in 4. On the same structures the error was 0.30 eV (53%) in HSE06-D3(BJ), 0.26 eV (47%) in rev-vdW-DF2, 0.28 eV (51%) in RPBE. Of 9 differences over 0.3 eV between those cases, r²SCAN+rVV10 had the right sign in 8, and was off by 0.39 eV (72%) on average. The references are all one laboratory's, from growth that may not have reached equilibrium, and no compound was checked. These checks, and any counts of repeated searches, are from calculations in our DFT code, another code. On our DFT code's structures for 81 cases, VASP's barriers and energies differed from that code's by a mean 0.016 eV in r²SCAN+rVV10 (1.4% of their mean size), by 0.009 eV or less in HSE06-D3(BJ) and RPBE (under 1%), and by 0.031 eV in rev-vdW-DF2 (3%). In the 38 quickest of 64 cases that were repeated whole, r²SCAN+rVV10's values differed by a median 0.013 eV (1%). But three of those searches ended with another path or site, and had values up to fourfold, or 1.5 eV, apart. RPBE has no dispersion term, so can put a state that dispersion binds, as it does a large adsorbed molecule, far too high. The methods' agreement is therefore also counted without it. "], "members": [{"member": "Sc", "r²SCAN+rVV10": 0.04, "HSE06-D3(BJ)": 0.08, "rev-vdW-DF2": 0.03, "RPBE": -0.03}, {"member": "Y", "note": "Its own record lists a doubt.", "r²SCAN+rVV10": -0.28, "HSE06-D3(BJ)": -0.2, "rev-vdW-DF2": -0.23, "RPBE": -0.31}], "agreement": {"margin": 0.03, "all methods but RPBE": {"on_each_member's_sign": {"agree": 1, "disagree": 0, "too_close_to_tell": 1}, "on_each_pair's_order": {"agree": 1, "disagree": 0}}, "all methods": {"on_each_member's_sign": {"agree": 1, "disagree": 0, "too_close_to_tell": 1}, "on_each_pair's_order": {"agree": 1, "disagree": 0}}, "HSE06-D3(BJ) against r²SCAN+rVV10": {"on_each_member's_sign": {"agree": 2, "disagree": 0}, "on_each_pair's_order": {"agree": 1, "disagree": 0}, "mean_difference": 0.06, "mean_absolute_difference_as_percent_of_the_mean_size": 37.5, "mean_absolute_difference_in_changes_between_members_as_percent_of_their_mean_size": 12.5}, "rev-vdW-DF2 against r²SCAN+rVV10": {"on_each_member's_sign": {"agree": 1, "disagree": 0, "too_close_to_tell": 1}, "on_each_pair's_order": {"agree": 1, "disagree": 0}, "mean_difference": 0.02, "mean_absolute_difference_as_percent_of_the_mean_size": 18.8, "mean_absolute_difference_in_changes_between_members_as_percent_of_their_mean_size": 18.8}, "RPBE against r²SCAN+rVV10": {"on_each_member's_sign": {"agree": 1, "disagree": 0, "too_close_to_tell": 1}, "on_each_pair's_order": {"agree": 1, "disagree": 0}, "mean_difference": -0.05, "mean_absolute_difference_as_percent_of_the_mean_size": 31.2, "mean_absolute_difference_in_changes_between_members_as_percent_of_their_mean_size": 12.5}}}, {"quantity": "the segregation energy from a deep layer to the lowest site in the second outermost layer of the atoms that it replaces, with any cover left in place, in eV", "methods_and_checks": ["Plane-wave PAW DFT on slabs in VASP 6.6.1, with no zero-point terms. The structures were relaxed with r²SCAN+rVV10, and any other method is a single point on those. This sort of step missed our check against measurements. Against 6 measured segregation enthalpies on Si(001) and Ge(001), r²SCAN+rVV10 was off by 0.29 eV on average (53% of their mean size), and too low in 4. On the same structures the error was 0.30 eV (53%) in HSE06-D3(BJ), 0.26 eV (47%) in rev-vdW-DF2, 0.28 eV (51%) in RPBE. Of 9 differences over 0.3 eV between those cases, r²SCAN+rVV10 had the right sign in 8, and was off by 0.39 eV (72%) on average. The references are all one laboratory's, from growth that may not have reached equilibrium, and no compound was checked. These checks, and any counts of repeated searches, are from calculations in our DFT code, another code. On our DFT code's structures for 81 cases, VASP's barriers and energies differed from that code's by a mean 0.016 eV in r²SCAN+rVV10 (1.4% of their mean size), by 0.009 eV or less in HSE06-D3(BJ) and RPBE (under 1%), and by 0.031 eV in rev-vdW-DF2 (3%). In the 38 quickest of 64 cases that were repeated whole, r²SCAN+rVV10's values differed by a median 0.013 eV (1%). But three of those searches ended with another path or site, and had values up to fourfold, or 1.5 eV, apart. RPBE has no dispersion term, so can put a state that dispersion binds, as it does a large adsorbed molecule, far too high. The methods' agreement is therefore also counted without it. "], "members": [{"member": "Sc", "r²SCAN+rVV10": -0.22, "HSE06-D3(BJ)": -0.2, "rev-vdW-DF2": -0.19, "RPBE": -0.17}, {"member": "Y", "note": "Its own record lists a doubt.", "r²SCAN+rVV10": -0.35, "HSE06-D3(BJ)": -0.31, "rev-vdW-DF2": -0.33, "RPBE": -0.3}], "agreement": {"margin": 0.03, "all methods but RPBE": {"on_each_member's_sign": {"agree": 2, "disagree": 0}, "on_each_pair's_order": {"agree": 1, "disagree": 0}}, "all methods": {"on_each_member's_sign": {"agree": 2, "disagree": 0}, "on_each_pair's_order": {"agree": 1, "disagree": 0}}, "HSE06-D3(BJ) against r²SCAN+rVV10": {"on_each_member's_sign": {"agree": 2, "disagree": 0}, "on_each_pair's_order": {"agree": 1, "disagree": 0}, "mean_difference": 0.03, "mean_absolute_difference_as_percent_of_the_mean_size": 10.5, "mean_absolute_difference_in_changes_between_members_as_percent_of_their_mean_size": 15.4}, "rev-vdW-DF2 against r²SCAN+rVV10": {"on_each_member's_sign": {"agree": 2, "disagree": 0}, "on_each_pair's_order": {"agree": 1, "disagree": 0}, "mean_difference": 0.025, "mean_absolute_difference_as_percent_of_the_mean_size": 8.8, "mean_absolute_difference_in_changes_between_members_as_percent_of_their_mean_size": 7.7}, "RPBE against r²SCAN+rVV10": {"on_each_member's_sign": {"agree": 2, "disagree": 0}, "on_each_pair's_order": {"agree": 1, "disagree": 0}, "mean_difference": 0.05, "mean_absolute_difference_as_percent_of_the_mean_size": 17.5, "mean_absolute_difference_in_changes_between_members_as_percent_of_their_mean_size": 0.0}}}]}